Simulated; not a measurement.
{"formula": "Cd3Ga2Te6", "space_group": "C2", "property": "relaxed structure and formation energy", "method": {"name": "r²SCAN+rVV10", "program": "dft", "known_error": "On compounds with a large volume per atom in our tests, it missed measured formation enthalpies by 0.06 eV per atom and volumes by 1.7% on average. Its competing phases and elements may have used any of our builds. Put on one zero, their energies agreed within 0.13 meV per atom in nine of ten, but about one magnetic run in fifty ended in another state."}, "notes": ["A learned potential took the relaxation's first steps, and DFT finished it. No distortion of lower symmetry was looked for, except any that an order of spins or orbitals brings, so the crystal may be unstable against one.", "The values with spin–orbit coupling rest on a further run, with no atom moved. All the others leave it out.", "The hull is built from a list of measured and predicted phases of these elements, in the same method. Most of those were relaxed by a learned potential and then loosely by DFT, which in a few left the potential's cell as it was.", "A label such as Cd1 counts that element's sites, in the structure's order.", "The formation energy is relative to hcp Cd, α-Ga and trigonal Te.", "Our list of phases has no other structure of this formula, so none was compared.", "Without spin–orbit coupling, a narrow gap in r²SCAN+rVV10 of a compound of Sb, Te, Hg or Tl can be too wide as well as too narrow.", "With spin–orbit coupling a gap in r²SCAN+rVV10 is usually too narrow, so it needn't be nearer the real one than the gap without."], "values": {"formation_energy_eV_per_atom": -0.452, "energy_above_hull_meV_per_atom": 18, "cohesive_energy_eV_per_atom": 2.73, "band_gap_eV": 1.14, "gap_is_direct": true, "least_direct_gap_eV": 1.14, "density_g_per_cm3": 5.71, "volume_Å3_per_atom": 32.82, "magnetic_order": "none", "formation_energy_with_spin_orbit_eV_per_atom": -0.444, "band_gap_with_spin_orbit_eV": 0.9, "least_direct_gap_with_spin_orbit_eV": 0.9, "dimensions_of_bonding": 3, "is_polar": true, "nearest_neighbours_Å": {"Ga–Te": 2.6, "Cd–Te": 2.79}, "neighbours": {"Cd1": "4 Te (2 at 2.79 and 2 at 2.90 Å) [CdTe₄ tetrahedron, angles 100 to 126°]", "Cd2": "4 Te (1 at 2.79, 1 at 2.82 and 2 at 2.83 Å) [CdTe₄ tetrahedron]", "Ga": "4 Te (1 at 2.60, 1 at 2.65 and 2 at 2.66 Å) [GaTe₄ tetrahedron, angles 104 to 115°]", "Te1": "1 Ga at 2.60 Å and 2 Cd at 2.79 Å", "Te2": "2 Ga at 2.65 and 2.66 Å and 1 Cd at 2.82 Å", "Te3": "1 Ga at 2.66 Å and 3 Cd (2 at 2.83 and 1 at 2.90 Å)"}, "lowest_mixture_of_other_formulas": [{"formula": "CdGa2Te4", "space_group": "I-4", "share_of_atoms": 0.636, "formation_energy_eV_per_atom": -0.443, "structure_is_from": "the Materials Project"}, {"formula": "CdTe", "space_group": "F-43m", "share_of_atoms": 0.364, "formation_energy_eV_per_atom": -0.517, "structure_is_from": "the Materials Project"}], "energy_above_that_mixture_meV_per_atom": 18}, "structure": {"cell": {"a": 14.082, "b": 6.208, "c": 8.802, "beta": 110.24}, "sites": [["Cd", "2a", 0, 0, 0], ["Cd", "4c", 0.158, 0.4632, 0.8122], ["Ga", "4c", 0.1691, 0.4585, 0.3437], ["Te", "4c", 0.014, 0.2037, 0.2889], ["Te", "4c", 0.1576, 0.7447, 0.5612], ["Te", "4c", 0.1677, 0.6994, 0.0926]], "relaxed_in": "r²SCAN+rVV10", "before_relaxation": {"source": "a calculated one from the Alexandria database", "space_group": "C2", "cell": {"a": 14.36, "b": 6.307, "c": 8.915, "beta": 110.39}, "sites": [["Cd", "2a", 0, 0, 0], ["Cd", "4c", 0.1576, 0.4629, 0.8124], ["Ga", "4c", 0.1692, 0.459, 0.3426], ["Te", "4c", 0.0144, 0.2056, 0.2892], ["Te", "4c", 0.1584, 0.7445, 0.561], ["Te", "4c", 0.1678, 0.7022, 0.092]]}}, "notes_on_the_results": {"notes": ["Through its 4 Te, Cd1 shares corners with 6 Cd (Cd–Te–Cd 101 to 107°) and 4 Ga. Through its 4 Te, Cd2 shares corners with 5 Cd (Cd–Te–Cd 101 to 109°) and 5 Ga. Through its 4 Te, Ga shares corners with 7 Cd and 2 Ga (Ga–Te–Ga 106°).", "The relaxed crystal is itself among the listed phases, one from Alexandria.", "No moments survive from a start with parallel spins.", "The band gap is direct, at Γ."]}, "run_times": {"relaxation_and_ground_state": ["The learned potential PET-MAD, first guess at the structure, which DFT may not use (11 atoms): 9 s on 4 vCPUs (AMD EPYC).", "r²SCAN+rVV10 single point, 3 runs (11 atoms): from 10 s (24 k-points) to 47 s (30 k-points, spin-polarised) on 4 vCPUs (Intel Xeon), summing to 1.7 min.", "r²SCAN+rVV10 relaxation (11 atoms, 30 k-points, 5 steps): 39 s on 4 vCPUs (Intel Xeon 6975P-C).", "r²SCAN+rVV10 single point with band energies, 4 runs (11 atoms, 30 k-points): from 18 s (bands at 6 k-points) to 77 s (bands at 73 k-points) on 4 vCPUs (Intel Xeon), summing to 2.4 min.", "r²SCAN+rVV10+SOC single point with band energies (11 atoms, 24 k-points, bands at 11 k-points): 76 s on 4 vCPUs (Intel Xeon 6975P-C).", "r²SCAN+rVV10+SOC single point with band energies (11 atoms, 24 k-points, with a search for the band edges over many further k-points): 29 s on 16 vCPUs (Intel Xeon).", "Together these used 32 vCPU-minutes."]}}